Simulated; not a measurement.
{"formula": "ScHf2Si2", "space_group": "P4/mbm", "property": "plasma frequency and Fermi velocity", "method": {"name": "r²SCAN", "program": "The DFT code and BoltzTraP2 26.3.1", "known_error": "In our tests on 28 metals, its plasma frequencies missed the measured ones by 13% in the median and were mostly too high, most of all in the magnets Fe and FeSn, at 1.7 and 2.6 times the measured."}, "notes": ["BoltzTraP2 interpolated the bands from 125 irreducible k-points. The sums over the Fermi surface are at 300 K, without spin–orbit coupling. The plasma frequency is Drude's, unscreened. All electrons are taken to have one mean free path λ, which isn't calculated. Correlations that make electrons heavier are left out.", "These are the figures of the magnetic order that is given, and can change much with that order."], "caution": "The crystal's structure or ground state is in some doubt; see the notes after the results.", "structure": {"cell": {"a": 7.018, "c": 3.695}, "sites": [["Sc", "2a", 0, 0, 0], ["Hf", "4h", 0.1709, 0.6709, 0.5], ["Si", "4g", 0.3759, 0.8759, 0]], "relaxed_in": "r²SCAN", "starting_structure": "a calculated one from the Alexandria database"}, "values": {"plasma_frequency_eV": 2.78, "rms_fermi_velocity_1e5_m_per_s": 2.9, "resistivity_times_mean_free_path_1e-16_ohm_m2": 19.8, "lowest_plasma_frequency_eV": 2.68, "highest_plasma_frequency_eV": 2.96, "resistivity_times_mean_free_path_along_best_axis_1e-16_ohm_m2": 17.4, "resistivity_times_mean_free_path_along_worst_axis_1e-16_ohm_m2": 21.3, "spin_polarisation_of_current_percent": 19}, "ground_state": {"method": "r²SCAN", "program": "dft", "energy_above_hull_meV_per_atom": 54, "magnetic_order": "ferromagnetic", "kind_of_order_is_decided_in_this_method": false}, "notes_on_the_results": {"notes": ["The plasma frequency is 2.68 eV in the ab plane and 2.96 along c, with a root mean square of 2.78.", "The resistivity times λ is 21.3 × 10⁻¹⁶ Ω m² in the ab plane and 17.4 along c, with a harmonic mean of 19.8.", "The mean plasma frequency is 2.14 eV for the majority spin and 1.77 eV for the minority spin, which add in squares. In these sums the two spins have 0.31 and 0.32 states per eV and atom, with root-mean-square velocities of 3.19 and 2.60 × 10⁵ m/s. With one relaxation time, the current's spin polarisation is 19%, in favour of the majority spin.", "The remaining notes are on the crystal's structure and ground state.", "The magnetic order is undecided, since a rougher run with opposed spins, which are slight within the atomic spheres, ended near or below parallel spins and wasn't followed up. DFT often gives a metal weak moments that the real one lacks, so this one's may not be real."]}, "run_times": {"this_property": ["r²SCAN single point with band energies, 3 runs (10 atoms, 450 k-points, spin-polarised): from 17 s (bands at 54 k-points) to 27 s (bands at 320 k-points) on 16 vCPUs (AMD EPYC), summing to 61 s.", "BoltzTraP2, band interpolation and Boltzmann transport, 2 runs (10 atoms, 13 bands): 3 s (125 irreducible k-points) and 4 s (54 irreducible k-points) on 4 vCPUs (Intel Xeon).", "Together these used 17 vCPU-minutes."]}}